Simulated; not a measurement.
{"formula": "SrScRh6B4", "space_group": "Pmmm", "property": "electric field gradients and quadrupole couplings", "method": {"name": "r²SCAN", "program": "dft", "known_error": "In our tests on 74 crystals, none a known magnet or with a U, 83 quadrupole couplings lay typically 10% from the measured ones, but small ones can be far off, and in four salts with nearly degenerate d orbitals Fe's Mössbauer splittings were mostly 1.6 to 3 times too large."}, "notes": ["The gradients are for atoms at rest. Vzz is the tensor's principal value of largest size. A coupling is the size of eQVzz/h, for the isotope's tabulated quadrupole moment Q (Stone, IAEA, INDC(NDS)-0833, 2021). A site's number counts its element's sites in the structure's order.", "The gradients are those of the magnetic state, whose order, uneven filling of the orbitals or slight distortion can give a site a gradient or an asymmetry that the structure's symmetry forbids. Where it makes a site's atoms differ, the largest is given. An NQR line leaves out the hyperfine field of that order, which would split it."], "caution": "Some of these results are doubtful; see the notes after them.", "structure": {"cell": {"a": 2.912, "b": 5.571, "c": 9.621}, "sites": [["Sr", "1a", 0, 0, 0], ["Sc", "1g", 0, 0.5, 0.5], ["Rh", "1d", 0.5, 0, 0.5], ["Rh", "1f", 0.5, 0.5, 0], ["Rh", "4v", 0.5, 0.2582, 0.2617], ["B", "2q", 0, 0, 0.3321], ["B", "2r", 0, 0.5, 0.1665]], "relaxed_in": "r²SCAN", "starting_structure": "a calculated one, made by putting other elements into a structure from the Materials Project or the Crystallography Open Database and relaxing it with the learned potential PET-OMat"}, "values": {"sites": {"Sr": {"Vzz_1e21_V_per_m2": 18.5, "asymmetry": 0.08, "isotope": "87Sr", "quadrupole_coupling_size_MHz": 136, "highest_NQR_line_MHz": 22.7}, "Sc": {"Vzz_1e21_V_per_m2": -1.17, "asymmetry": 0.99, "isotope": "45Sc", "quadrupole_coupling_size_MHz": 6.23, "highest_NQR_line_MHz": 1.19}, "Rh1": {"Vzz_1e21_V_per_m2": 5.06, "asymmetry": 0.34}, "Rh2": {"Vzz_1e21_V_per_m2": 2.79, "asymmetry": 0.21}, "Rh3": {"Vzz_1e21_V_per_m2": -2.55, "asymmetry": 0.93}, "B1": {"Vzz_1e21_V_per_m2": -0.09, "asymmetry": 0.57, "Vzz_axis": "along b", "isotope": "11B", "quadrupole_coupling_size_MHz": 0.087, "highest_NQR_line_MHz": 0.046}, "B2": {"Vzz_1e21_V_per_m2": -0.16, "asymmetry": 0.78, "Vzz_axis": "along c", "isotope": "11B", "quadrupole_coupling_size_MHz": 0.156, "highest_NQR_line_MHz": 0.086}}}, "ground_state": {"method": "r²SCAN", "program": "dft", "energy_above_hull_meV_per_atom": 15, "magnetic_order": "ferromagnetic", "kind_of_order_is_decided_in_this_method": false}, "notes_on_the_results": {"notes": ["By Löwdin's projections, B1's p orbital along the axis of Vzz holds 0.87 electrons, and the two across it 0.83 each on average; B2's p orbital along the axis of Vzz holds 0.87 electrons, and the two across it 0.82 each on average. These counts move charge from anions to cations, so they compare only between sites with like neighbours, and to about 0.03 electron. In our tests an imbalance of under 0.2 electron followed the gradient poorly.", "At Sr, Sc, Rh1, Rh2 and Rh3, a coarser mesh of k-points may change the gradient by up to a quarter, or by 0.04 × 10²¹ V/m² where it is small.", "Where the asymmetry is near 1, Vzz's sign and axis say little.", "The remaining notes are on the crystal's structure and ground state.", "The magnetic order is undecided, since the lowest states are too close to rank with confidence. DFT often gives a metal weak moments that the real one lacks, so this one's may not be real."]}, "run_times": {"this_property": ["r²SCAN single point with electric field gradients, 2 runs (12 atoms, spin-polarised): 31 s (560 k-points) and 43 s (1,200 k-points) on 16 vCPUs (AMD EPYC).", "r²SCAN single point (12 atoms, 560 k-points, spin-polarised): 34 s on 16 vCPUs (AMD EPYC).", "Together these used 29 vCPU-minutes."]}}